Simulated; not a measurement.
{"material": "amorphous W₃₃Ti₁₆Te₅₁ oxide", "family": "optical oxide films and glasses", "design": {"base": "Te", "second": "Ti", "second_percent": 16, "third": "W", "third_percent": 33, "fourth": null, "fourth_percent": 0}, "nominal_atomic_percent": {"O": 69.97, "Te": 15.32, "Ti": 4.8, "W": 9.91}, "method": "One cell of this glass, which learned potentials quenched from the melt and DFT then relaxed. One cell's values scatter about the glass's. Springs kept the hot anions from pairing. So fast a quench leaves more disorder than a real glass has, and the composition may really crystallise or unmix. VASP then calculated the cells in r²SCAN+rVV10 at one k-point, without spin. A cell counts as relaxed if no force is over 0.15 eV/Å. A learned potential proposes how the ions follow a strain or a field, and directions in which it slides are pinned. That can leave one cell's modulus a fifth too high. The moduli are Voigt's averages, an upper bound. Neighbours are counted within 1.32 times the cation's usual distance to its three nearest anions, and their means are over the cations. The mean bond length averages each kind of bond's median. The formation energy is from the elements' crystals and molecules, whose runs had their own cutoff and k-meshes, with no correction. The electrons' responses are plain r²SCAN's. The spectrum is of independent electrons on a finer mesh, with the empty bands raised by HSE06's shift. Tauc's line is fitted where α is 30,000 to 200,000 per cm, and no gap is given where it ends well below the cells' lowest transitions. The index is at 633 nm, from ε∞ in a finite field, with that spectrum's dispersion.", "check_against_measurements": {"summary": "Against measurements on dense films and bulk glasses of oxides and oxynitrides, this method's mean error, and its root-mean-square error in a change, were: density 1% low and 5% (45 cases); Young's modulus 18% low and 21% (29 cases); index 1% high and 3% (34 cases); dielectric constant κ 3% low and 37% (76 cases); Tauc gap 13% low and 23% (31 cases, and 1 with no value). Over amorphous materials of all sorts, they were 1% high and 2% for 50 bond lengths, and 1% high and 13% for 53 coordination numbers. No formation energy or thermal conductivity was compared.", "properties": {"density": {"bar": "met", "least_change_taken_as_resolved": "12%"}, "Young's modulus": {"bar": "missed, with an error in a change of 21% (23% among films), against a bar of 11% and 64% for predicting no change", "least_change_taken_as_resolved": "26%"}, "refractive index": {"bar": "missed, with an error in a change of 4.1% among films, against a bar of 3.5% and 19% for predicting no change", "least_change_taken_as_resolved": "7%"}, "dielectric constant κ": {"bar": "missed, with an error in a change of 37% (45% among films), against a bar of 15% and 90% for predicting no change", "least_change_taken_as_resolved": "57%"}, "Tauc gap": {"bar": "missed, with an error in a change of 23%, against a bar of 9% and 39% for predicting no change", "least_change_taken_as_resolved": "26%"}, "mean bond length": {"bar": "missed, with an error in a change of 2.7% among films, against a bar of 2% and 22% for predicting no change", "least_change_taken_as_resolved": "4%"}, "mean coordination number": {"bar": "missed, with an error in a change of 13% (15% among films), against a bar of 10% and 69% for predicting no change", "least_change_taken_as_resolved": "17%"}}}, "atoms_in_the_cell": {"O": 70, "Te": 16, "Ti": 4, "W": 10}, "density_g_per_cm3": 5.664, "youngs_modulus_gpa": 45.767, "mean_coordination": 4.633, "mean_bond_length_angstrom": 1.928, "formation_energy_ev_per_atom": -1.812, "static_dielectric_constant": 18.566, "refractive_index": 2.125, "tauc_gap_ev": 3.683, "bulk_modulus_gpa": 33.909, "shear_modulus_gpa": 17.947, "electronic_dielectric_constant": 4.254, "hse06_gap_between_levels_at_gamma_ev": 3.641, "failures": [], "structure_from_the_learned_potential": {"cubic_cell_side_angstrom": 11.469, "positions_angstrom": {"O": [[10.158, 11.132, 5.514], [3.489, 9.28, 8.853], [0.125, 7.634, 0.816], [10.107, 4.806, 0.681], [3.159, 4.524, 11.039], [1.675, 2.642, 3.627], [6.156, 8.272, 11.384], [8.719, 1.869, 5.569], [0.858, 9.766, 3.878], [8.508, 1.528, 0.9], [2.787, 8.41, 11.296], [7.473, 10.547, 4.822], [2.711, 1.115, 7.422], [9.198, 5.267, 9.525], [7.098, 8.86, 7.544], [6.501, 2.826, 7.627], [8.776, 4.277, 7.296], [0.545, 4.855, 10.032], [4.689, 7.771, 7.217], [2.61, 9.603, 5.802], [9.172, 8.627, 5.667], [1.409, 7.993, 7.648], [9.69, 7.619, 10.235], [11.132, 10.203, 1.319], [0.984, 10.897, 8.1], [1.424, 0.379, 4.983], [0.564, 4.858, 4.974], [5.114, 7.253, 2.325], [6.713, 0.905, 2.933], [10.942, 5.961, 7.382], [8.858, 8.586, 1.173], [2.356, 6.813, 2.094], [9.794, 0.596, 8.407], [7.504, 3.142, 10.248], [2.608, 6.577, 9.48], [5.171, 6.621, 4.757], [5.28, 4.388, 1.416], [0.02, 2.136, 6.208], [0.556, 9.058, 10.022], [3.74, 0.834, 4.946], [5.812, 4.973, 10.286], [8.777, 6.031, 5.515], [0.377, 7.58, 5.338], [7.581, 7.705, 3.495], [6.466, 5.507, 7.007], [10.158, 9.502, 7.899], [4.883, 10.459, 4.053], [0.434, 0.52, 10.164], [9.78, 10.32, 10.573], [10.553, 0.675, 3.226], [1.941, 5.015, 7.539], [5.283, 10.672, 6.76], [1.892, 2.702, 9.403], [10.096, 2.576, 10.367], [7.4, 6.184, 1.127], [2.757, 6.571, 5.383], [4.544, 2.385, 3.026], [3.178, 0.207, 10.082], [5.048, 3.894, 5.26], [4.135, 3.994, 8.573], [9.319, 5.497, 3.027], [6.847, 4.391, 3.433], [5.805, 10.145, 9.504], [6.347, 9.799, 1.905], [3.218, 8.815, 3.486], [5.151, 1.98, 10.022], [10.398, 3.05, 3.816], [3.446, 5.008, 3.305], [6.789, 11.369, 0.069], [2.624, 11.219, 2.503]], "Te": [[9.116, 6.176, 7.549], [0.805, 9.257, 6.181], [8.424, 1.526, 10.465], [5.985, 0.337, 4.752], [2.271, 1.938, 5.682], [5.359, 9.966, 11.409], [4.463, 5.981, 6.383], [7.206, 3.959, 6.17], [10.652, 10.249, 3.122], [8.635, 10.218, 6.463], [8.055, 4.621, 1.919], [7.723, 11.256, 1.792], [4.564, 5.603, 0.162], [1.784, 8.485, 1.456], [9.272, 7.209, 4.121], [0.51, 4.023, 3.282]], "Ti": [[6.716, 7.829, 1.831], [2.358, 4.514, 9.232], [3.659, 7.055, 3.59], [1.051, 6.064, 6.25]], "W": [[10.325, 1.533, 5.01], [4.929, 4.003, 3.381], [10.199, 8.669, 0.016], [1.945, 0.896, 9.131], [2.915, 10.691, 4.104], [5.704, 3.377, 9.242], [5.421, 9.336, 7.865], [10.795, 10.789, 9.043], [2.123, 8.278, 9.382], [10.378, 4.393, 10.48]]}}, "structure_relaxed_by_dft": {"cubic_cell_side_angstrom": 11.503, "positions_angstrom": {"O": [[10.188, 11.172, 5.537], [3.477, 9.294, 8.854], [0.156, 7.659, 0.799], [10.156, 4.886, 0.656], [3.159, 4.51, 11.023], [1.763, 2.67, 3.784], [6.178, 8.306, 11.431], [8.801, 1.912, 5.559], [0.852, 9.812, 3.921], [8.464, 1.556, 0.875], [2.778, 8.365, 11.306], [7.488, 10.606, 4.864], [2.763, 1.024, 7.497], [9.226, 5.277, 9.527], [7.119, 8.923, 7.578], [6.513, 2.846, 7.588], [8.775, 4.319, 7.311], [0.548, 4.875, 10.009], [4.724, 7.811, 7.216], [2.612, 9.612, 5.83], [9.189, 8.68, 5.643], [1.4, 7.99, 7.649], [9.735, 7.623, 10.281], [11.181, 10.19, 1.358], [0.979, 10.922, 8.134], [1.461, 0.372, 5.059], [0.565, 4.914, 4.974], [5.11, 7.289, 2.328], [6.747, 0.88, 2.934], [10.941, 5.993, 7.379], [8.895, 8.59, 1.195], [2.345, 6.864, 2.125], [9.819, 0.582, 8.452], [7.508, 3.137, 10.208], [2.632, 6.572, 9.449], [5.17, 6.647, 4.769], [5.22, 4.397, 1.402], [0.076, 2.119, 6.254], [0.559, 9.079, 10.036], [3.763, 0.839, 5.018], [5.801, 4.93, 10.32], [8.779, 6.074, 5.535], [0.381, 7.62, 5.336], [7.595, 7.711, 3.507], [6.479, 5.534, 7.016], [10.17, 9.518, 7.931], [4.907, 10.536, 4.057], [0.423, 0.499, 10.213], [9.801, 10.327, 10.621], [10.645, 0.661, 3.25], [1.936, 5.024, 7.523], [5.303, 10.74, 6.792], [1.862, 2.689, 9.371], [10.097, 2.6, 10.421], [7.386, 6.204, 1.137], [2.765, 6.607, 5.413], [4.559, 2.388, 3.073], [3.17, 0.197, 10.195], [5.073, 3.94, 5.265], [4.135, 4.002, 8.576], [9.304, 5.513, 3.047], [6.835, 4.43, 3.401], [5.77, 10.149, 9.555], [6.403, 9.824, 1.919], [3.236, 8.867, 3.522], [5.162, 1.924, 9.945], [10.543, 3.046, 3.826], [3.429, 5.037, 3.329], [6.81, 11.36, 0.059], [2.608, 11.285, 2.567]], "Te": [[9.122, 6.203, 7.567], [0.806, 9.276, 6.184], [8.445, 1.548, 10.478], [6.026, 0.365, 4.748], [2.317, 1.918, 5.793], [5.373, 9.986, 11.465], [4.454, 6.037, 6.394], [7.218, 4.01, 6.171], [10.685, 10.275, 3.149], [8.674, 10.25, 6.481], [8.061, 4.651, 1.924], [7.752, 11.287, 1.767], [4.551, 5.59, 0.12], [1.794, 8.511, 1.427], [9.285, 7.223, 4.132], [0.616, 4.021, 3.327]], "Ti": [[6.726, 7.848, 1.851], [2.358, 4.498, 9.223], [3.669, 7.109, 3.596], [1.043, 6.102, 6.283]], "W": [[10.413, 1.534, 5.032], [4.921, 4.027, 3.385], [10.232, 8.689, 0.027], [1.956, 0.863, 9.193], [2.936, 10.732, 4.157], [5.714, 3.359, 9.222], [5.433, 9.385, 7.885], [10.829, 10.801, 9.08], [2.123, 8.277, 9.394], [10.415, 4.421, 10.495]]}}, "run_times": ["melt and quench on the learned potential PET-MAD-S 1.6 (with VASP's single points, to correct its pressure), 6 runs (100 to 103 atoms): 8,023 to 23,661 s each on 4 vCPUs (AMD EPYC).", "r²SCAN+rVV10 relaxation in VASP, 6 runs (100 to 103 atoms): 760 to 3,988 s each on 16 vCPUs (AMD EPYC, Intel Xeon).", "r²SCAN response to a field in VASP, 4 runs (100 to 103 atoms): 1,231 to 2,581 s each on 16 vCPUs (AMD EPYC, Intel Xeon).", "r²SCAN+rVV10 force constants in VASP, 4 runs (100 to 103 atoms): 506 to 927 s each on 16 vCPUs (AMD EPYC).", "r²SCAN+rVV10 elastic constants in VASP, 6 runs (100 to 103 atoms): 793 to 1,285 s each on 16 vCPUs (AMD EPYC, Intel Xeon).", "HSE06 levels in VASP, 4 runs (100 to 103 atoms): 298 to 370 s each on 16 vCPUs (AMD EPYC, Intel Xeon).", "r²SCAN optical spectrum in VASP, 4 runs (100 to 103 atoms): 464 to 681 s each on 16 vCPUs (AMD EPYC, Intel Xeon)."]}